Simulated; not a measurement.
{"formula": "GeNb2O6", "space_group": "Cc", "property": "Seebeck coefficient against doping and temperature", "of": {"carriers": "holes"}, "method": {"name": "Boltzmann equation at a constant relaxation time, on r²SCAN's bands with spin–orbit coupling", "program": "The DFT code and BoltzTraP2 26.3.1", "known_error": "In our only tests with gaps over 1 eV in r²SCAN, on three oxides and TiCoSb, whose gaps reach 2.2 eV, it fell short of all 14 measured coefficients, typically by a third. Our checks add no k-points between the lines that a note describes, so a value can occasionally be off by several times what they show, above all where many bands cross near an edge, as in a supercell."}, "notes": ["Each mass is that of one parabolic band with as many holes and the same conductivity or Seebeck coefficient.", "The values without an axis are for grains of all orientations side by side. In so low a symmetry the axes are the conductivity's principal ones, which are found anew at each doping and temperature.", "While one sign of carrier conducts, the coefficient depends on how the relaxation time changes with energy, and not on its length. The second set of values has scattering in proportion to the density of states, which in doped crystals missed measurements by more, nearly always falling short, and sometimes had the wrong sign.", "The highest power factor is sought among the dopings of 10¹⁷ to 10²¹ per cm³ that give the coefficient the carriers' own sign, and leave the Fermi level within 0.5 eV of the gap.", "Doping only moves the Fermi level in the static crystal's bands, which is crude at 10²¹ per cm³. Phonon drag and polarons are left out, and whether the crystal can be so doped or so heated isn't calculated.", "The remaining notes are on the crystal's structure and ground state.", "The gap in r²SCAN is typically 20 to 30% too narrow, by our tests."], "values": {"net_doping_per_cm3": [1e+18, 1e+19, 1e+20, 1e+21], "seebeck_coefficient_microvolt_per_K": {"300 K": [626, 428, 233, 69], "600 K": [702, 504, 307, 121], "900 K": [745, 547, 349, 157]}, "seebeck_coefficient_with_scattering_by_density_of_states_microvolt_per_K": {"300 K": [587, 389, 194, 24], "600 K": [659, 461, 264, 80], "900 K": [712, 514, 317, 133]}, "seebeck_coefficient_by_axis_microvolt_per_K": {"best conducting": {"300 K": [619, 421, 226, 62], "600 K": [693, 495, 298, 115], "900 K": [738, 540, 343, 155]}, "second": {"300 K": [639, 441, 246, 83], "600 K": [724, 526, 328, 135], "900 K": [759, 561, 362, 157]}, "third": {"300 K": [657, 459, 262, 84], "600 K": [720, 521, 323, 127], "900 K": [759, 561, 363, 169]}}, "conductivity_over_relaxation_time_1e18_per_ohm_m_s": {"300 K": [0.014, 0.14, 1.4, 10], "600 K": [0.01, 0.1, 1.0, 8.0], "900 K": [0.0078, 0.077, 0.76, 6.4]}, "conductivity_over_relaxation_time_by_axis_1e18_per_ohm_m_s": {"best conducting": {"300 K": [0.031, 0.31, 3.0, 21], "600 K": [0.021, 0.21, 2.1, 16], "900 K": [0.015, 0.15, 1.5, 13]}, "second": {"300 K": [0.0077, 0.077, 0.76, 6.7], "600 K": [0.0066, 0.066, 0.65, 5.6], "900 K": [0.0054, 0.054, 0.53, 4.6]}, "third": {"300 K": [0.0033, 0.033, 0.34, 3.5], "600 K": [0.003, 0.03, 0.3, 2.6], "900 K": [0.0024, 0.024, 0.24, 2.1]}}, "undoped_seebeck_coefficient_microvolt_per_K": {"900 K": 139}, "undoped_seebeck_coefficient_with_scattering_by_density_of_states_microvolt_per_K": {"900 K": 558}, "undoped_seebeck_coefficient_by_axis_microvolt_per_K": {"best conducting": {"900 K": 419}, "second": {"900 K": -719}, "third": {"900 K": 448}}, "undoped_conductivity_over_relaxation_time_1e18_per_ohm_m_s": {"900 K": 2.9e-05}, "undoped_conductivity_over_relaxation_time_by_axis_1e18_per_ohm_m_s": {"best conducting": {"900 K": 4.6e-05}, "second": {"900 K": 2.2e-05}, "third": {"900 K": 1.8e-05}}, "undoped_carriers_of_each_sign_per_cm3": {"900 K": 2100000000000000.0}, "fermi_level_below_the_valence_band_top_eV": {"300 K": [-0.13, -0.07, 0.0, 0.1], "600 K": [-0.32, -0.2, -0.07, 0.07], "900 K": [-0.53, -0.35, -0.17, 0.04]}, "conductivity_mass_in_electron_masses": {"300 K": [2.0, 2.0, 2.1, 2.7], "600 K": [2.7, 2.7, 2.8, 3.5], "900 K": [3.6, 3.6, 3.7, 4.4]}, "seebeck_mass_in_electron_masses": {"300 K": [2.8, 2.8, 2.7, 2.4], "600 K": [2.5, 2.5, 2.5, 2.3], "900 K": [2.3, 2.3, 2.3, 2.2]}, "highest_power_factor_over_relaxation_time_1e10_W_per_m_K2_s": {"300 K": 8.4, "600 K": 14, "900 K": 16}, "doping_at_that_power_factor_per_cm3": {"300 K": 2e+20, "600 K": 5e+20, "900 K": 7e+20}, "seebeck_coefficient_at_that_power_factor_microvolt_per_K": {"300 K": 163, "600 K": 180, "900 K": 188}, "gap_of_these_bands_eV": 2.06}, "structure": {"cell": {"a": 16.862, "b": 4.876, "c": 5.574, "beta": 89.99}, "sites": [["Ge", "4a", 0, 0.1895, 0], ["Nb", "4a", 0.1627, 0.2457, 0.3805], ["Nb", "4a", 0.3255, 0.2567, 0.0232], ["O", "4a", 0.0599, 0.077, 0.2946], ["O", "4a", 0.1321, 0.4588, 0.6309], ["O", "4a", 0.2083, 0.0612, 0.0457], ["O", "4a", 0.2713, 0.4371, 0.3423], ["O", "4a", 0.3483, 0.0415, 0.7598], ["O", "4a", 0.4213, 0.4253, 0.0756]], "relaxed_in": "r²SCAN", "starting_structure": "a guess, made by putting other elements into another crystal's structure, and relaxing or resizing it with learned potentials"}, "ground_state": {"method": "r²SCAN", "program": "dft", "energy_above_hull_meV_per_atom": 17, "magnetic_order": "none"}, "notes_on_the_results": {"notes": ["The bands have a gap of 2.06 eV, against a gap of 2.08 eV without spin–orbit coupling.", "Within 0.3 eV of their top, the valence bands have maxima at the zone-boundary point k = (1, 0, 0) (one valley). Here k is in the reciprocal axes of the conventional cell. Valleys with a barrier of under 15 meV between them count as one. Where two bands cross, the interpolation can make the crossing look like a valley.", "The sums count the calculated bands' states within 1.2 eV of the band edges, with BoltzTraP2's limit on the Fermi function's argument (fd._FD_XMAX) set to 60. For the second set, our script finds the mean squared velocity at each energy in bins of 0.005 meV, on up to eight randomly shifted k-meshes.", "BoltzTraP2 interpolated the bands from 1,151 k-points that symmetry leaves distinct, and misses further points near the edges by about 1 meV. The crystal's lattice planes lie up to 8.4 Å apart, so each k-point near a band edge was put on a line of 16 across the zone, at right angles to those planes. As a check, the sums were repeated with lines of half as many, and with a Fourier series that is smoother from one line to the next, each time with other random shifts. That changes the given tables of Seebeck coefficients and conductivities by 1% or less, with a coefficient's size taken as at least 86 μV/K and at most 500.", "The undoped values hang on the gap, and the coefficient above all on the assumption that electrons and holes have the same relaxation time. At 900 K they hold only for a perfect crystal, since a real one's defects can outnumber so few carriers. At 300 and 600 K so few carriers cross the gap that they aren't given."]}, "run_times": {"this_property": ["r²SCAN+SOC single point with band energies, 6 runs (18 atoms, 36 k-points): from 40 s (bands at 57 k-points) to 2.8 min (bands at 235 k-points) on 16 vCPUs, summing to 13 min.", "BoltzTraP2, band interpolation and Boltzmann transport, 3 runs (18 atoms, 18 bands): from 24 s (579 irreducible k-points) to 28 s (1,151 irreducible k-points) on 4 vCPUs (Intel Xeon), summing to 76 s.", "BoltzTraP2, band interpolation and search for valleys (18 atoms, 18 bands, 218 irreducible k-points): 4 s on 4 vCPUs (AMD EPYC).", "Together these used 3.5 vCPU-hours."]}}